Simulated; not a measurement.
{"formula": "Ca2ZnIn", "space_group": "P4/mmm", "property": "Bader charges", "method": {"name": "r²SCAN, with Bader's analysis of the density", "program": "our DFT code", "known_error": "In our tests on over 100 crystals, our DFT code's and VASP's mean charges of an element differed by 0.01 e in the median, and by about 0.3 e at most, in perchlorates, where our DFT code's match a calculation with all the electrons."}, "notes": ["A Bader charge is not an oxidation state: in a salt it's usually smaller, and in an alloy it also counts how the atoms share the space.", "Our own script averages the atoms' charges, and gives any maximum of the density on a bond between two like atoms of a non-metal or metalloid to those atoms.", "Electrons between the atoms, as in an electride, count as an atom's unless the density has a maximum there."], "structure": {"cell": {"a": 3.674, "c": 7.79}, "sites": [["Ca", "2g", 0, 0, 0.2327], ["Zn", "1c", 0.5, 0.5, 0], ["In", "1d", 0.5, 0.5, 0.5]], "relaxed_in": "r²SCAN", "starting_structure": "a calculated one from the Alexandria database"}, "values": {"mean_charges_e": {"Ca": 1.3, "Zn": -1.27, "In": -1.33}, "mean_basin_volumes_Å3": {"Ca": 15.5, "Zn": 33.4, "In": 40.8}}, "ground_state": {"method": "r²SCAN", "program": "our DFT code", "energy_above_hull_meV_per_atom": 30, "magnetic_order": "none"}, "notes_on_the_results": {"notes": ["The remaining notes are on the crystal's structure and ground state.", "The crystal's relaxation began in space group Pmmm with 4 atoms in the primitive cell, and ended within 0.03 Å of the higher symmetry of space group P4/mmm."]}, "run_times": {"this_property": ["Our DFT code, r²SCAN single point with Bader charges (4 atoms, 2,028 k-points): 14 s on 4 vCPUs (AMD EPYC)."]}}